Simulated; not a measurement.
{"formula": "Ba2ThPuO6", "space_group": "C2/m", "property": "Bader charges", "method": {"name": "r²SCAN+U (U = 1 eV on Pu), with Bader's analysis of the density", "program": "our DFT code", "known_error": "In our tests on over 100 crystals, our DFT code's and VASP's mean charges of an element differed by 0.01 e in the median, and by about 0.3 e at most, in perchlorates, where our DFT code's match a calculation with all the electrons."}, "notes": ["A Bader charge is not an oxidation state: in a salt it's usually smaller, and in an alloy it also counts how the atoms share the space.", "Our own script averages the atoms' charges, and gives any maximum of the density on a bond between two like atoms of a non-metal or metalloid to those atoms.", "The values leave out spin–orbit coupling.", "The remaining notes are on the crystal's structure and ground state.", "An order of f orbitals can distort a crystal far more here than it really does.", "r²SCAN+U can choose the wrong magnetic order, or give one to a crystal that really has none."], "caution": "The crystal's structure or ground state is in some doubt; see the notes after the results.", "values": {"mean_charges_e": {"Ba": 1.56, "Th": 2.68, "Pu": 2.42, "O": -1.37}, "mean_basin_volumes_Å3": {"Ba": 24.5, "Th": 17.8, "Pu": 16.0, "O": 15.5}}, "structure": {"cell": {"a": 10.892, "b": 6.269, "c": 6.329, "beta": 125.43}, "sites": [["Ba", "4i", 0.251, 0, 0.7641], ["Th", "2a", 0, 0, 0], ["Pu", "2d", 0, 0.5, 0.5], ["O", "4i", 0.2539, 0, 0.3427], ["O", "8j", 0.0524, 0.2547, 0.7993]], "relaxed_in": "r²SCAN+U (U = 1 eV on Pu)", "starting_structure": "a calculated one from the Alexandria database"}, "ground_state": {"method": "r²SCAN+U", "program": "our DFT code", "energy_above_hull_meV_per_atom": 10, "magnetic_order": "ferromagnetic", "kind_of_order_is_decided_in_this_method": false}, "notes_on_the_results": {"notes": ["The remaining notes are on the crystal's structure and ground state.", "The crystal's relaxation moved far from the starting structure.", "The crystal's relaxation began in space group I4/m with 10 atoms in the primitive cell, and didn't keep that symmetry.", "The ground state's moments on plutonium are the spins alone, without the orbital moments that spin–orbit coupling brings. The real moments on plutonium, and their order, may be quite different, or they may vanish.", "The magnetic order is undecided, since the lowest states are too close to rank with confidence.", "The gap depends on the order: in r²SCAN+U and on the same k-points, another state, with opposed spins and no net moment, has a gap that is 0.15 eV wider."]}, "run_times": {"this_property": ["Our DFT code, r²SCAN+U single point with Bader charges (10 atoms, 6×6×6 k-mesh, spin-polarised): 63 s on 16 vCPUs (Intel Xeon)."]}}